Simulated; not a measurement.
{"series": "Core levels after a step on α-cristobalite SiO₂(101) with 4.9 single silanols per nm²: first MCl₄ binds at O–H and loses Cl as HCl; and in this step the grafted group loses Cl as HCl to another O–H", "what_changes": "the central atom M", "about": "These values are gathered from the members' own records, and the series may have further members that aren't given here. A pair of members is compared in the methods that have both. The methods disagree on it if two put it in opposite orders, each by more than any stated margin, and it's otherwise too close to tell if one is within that margin. Signs are counted likewise. A percentage is null where the mean size is within the margin. Agreement between methods doesn't show that they're right.", "quantities": [{"quantity": "Cl 2p3/2 binding energy from the clean face's vacuum level, in eV", "methods_and_checks": ["Plane-wave PAW DFT in VASP 6.6.1, as the difference of total energies with and without a core hole, corrected on a surface for the hole's periodic images. Each functional takes the same structure, which r²SCAN+rVV10 in our DFT code relaxed, mostly from a learned potential's proposal. Each element's binding energies are tied to one measured line, so the functionals' agreement on their size shows little, and it's their changes between members that test them. The runs have a frozen core, and on our test molecules r²SCAN's 2p shifts of Al, Si, P and S were on average 6 to 7% larger than all-electron PySCF's, by up to 0.6 eV, and some metals' were off by as large a share or more. A small shift whose initial- and final-state parts nearly cancel can be off by a larger one. A member with unlike atoms of an element gives the sort that its note names. Unless the quantity names an element, that atom can be of another element from one member to the next, as the one that binds comes first. Outside metals each face has its own zero, its vacuum level, so a change of binding energy between faces includes that of their potentials, and spectra wouldn't show it as it stands. Members can differ in their site and coverage, and their own records have the known errors."], "members": [{"member": "Hf", "note": "2p3/2 of Cl in Cl2Hf, bonded to Hf; its sort is unchecked against measurements", "r²SCAN": 205.15, "HSE06": 205.19, "PBEsol": 205.15}, {"member": "Si", "note": "2p3/2 of Cl in Cl2Si, bonded to Si; its sort is unchecked against measurements", "r²SCAN": 206.45, "HSE06": 206.47, "PBEsol": 206.42}, {"member": "Zr", "note": "2p3/2 of Cl in Cl2Zr, bonded to Zr; its sort is unchecked against measurements", "r²SCAN": 204.98, "HSE06": 205.02, "PBEsol": 204.98}], "agreement": {"margin": 0.1, "all methods": {"on_each_member's_sign": {"agree": 3, "disagree": 0}, "on_each_pair's_order": {"agree": 3, "disagree": 0}}, "HSE06 against r²SCAN": {"on_each_member's_sign": {"agree": 3, "disagree": 0}, "on_each_pair's_order": {"agree": 3, "disagree": 0}, "mean_difference": 0.0333, "mean_absolute_difference_as_percent_of_the_mean_size": 0.0, "mean_absolute_difference_in_changes_between_members_as_percent_of_their_mean_size": 1.4}, "PBEsol against r²SCAN": {"on_each_member's_sign": {"agree": 3, "disagree": 0}, "on_each_pair's_order": {"agree": 3, "disagree": 0}, "mean_difference": -0.01, "mean_absolute_difference_as_percent_of_the_mean_size": 0.0, "mean_absolute_difference_in_changes_between_members_as_percent_of_their_mean_size": 2.0}}}, {"quantity": "shift from the substrate's own line, of a surface atom that the species has changed, in eV", "methods_and_checks": ["Plane-wave PAW DFT in VASP 6.6.1, as the difference of total energies with and without a core hole, corrected on a surface for the hole's periodic images. Each functional takes the same structure, which r²SCAN+rVV10 in our DFT code relaxed, mostly from a learned potential's proposal. Each element's binding energies are tied to one measured line, so the functionals' agreement on their size shows little, and it's their changes between members that test them. The runs have a frozen core, and on our test molecules r²SCAN's 2p shifts of Al, Si, P and S were on average 6 to 7% larger than all-electron PySCF's, by up to 0.6 eV, and some metals' were off by as large a share or more. A small shift whose initial- and final-state parts nearly cancel can be off by a larger one. A member with unlike atoms of an element gives the sort that its note names. Unless the quantity names an element, that atom can be of another element from one member to the next, as the one that binds comes first. Outside metals each face has its own zero, its vacuum level, so a change of binding energy between faces includes that of their potentials, and spectra wouldn't show it as it stands. Members can differ in their site and coverage, and their own records have the known errors."], "members": [{"member": "Hf", "note": "1s of surface O bonded to Si, and to Hf of the species; its sort is unchecked against measurements", "r²SCAN": -0.44, "HSE06": -0.42, "PBEsol": -0.38}, {"member": "Si", "note": "1s of surface O bonded to Si, and to Si of the species; its sort is unchecked against measurements", "r²SCAN": 0.59, "HSE06": 0.6, "PBEsol": 0.6}, {"member": "Zr", "note": "1s of surface O bonded to Si, and to Zr of the species; its sort is unchecked against measurements", "r²SCAN": -0.54, "HSE06": -0.52, "PBEsol": -0.49}], "agreement": {"margin": 0.1, "all methods": {"on_each_member's_sign": {"agree": 3, "disagree": 0}, "on_each_pair's_order": {"agree": 2, "disagree": 0, "too_close_to_tell": 1}}, "HSE06 against r²SCAN": {"on_each_member's_sign": {"agree": 3, "disagree": 0}, "on_each_pair's_order": {"agree": 2, "disagree": 0, "too_close_to_tell": 1}, "mean_difference": 0.0167, "mean_absolute_difference_as_percent_of_the_mean_size": 3.2, "mean_absolute_difference_in_changes_between_members_as_percent_of_their_mean_size": 0.9}, "PBEsol against r²SCAN": {"on_each_member's_sign": {"agree": 3, "disagree": 0}, "on_each_pair's_order": {"agree": 2, "disagree": 0, "too_close_to_tell": 1}, "mean_difference": 0.04, "mean_absolute_difference_as_percent_of_the_mean_size": 7.6, "mean_absolute_difference_in_changes_between_members_as_percent_of_their_mean_size": 4.4}}}]}